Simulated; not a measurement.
{"formula": "NaLi3BaB6O12", "space_group": "R-3", "property": "spin–orbit splittings at the band edges", "method": {"name": "r²SCAN with spin–orbit coupling", "program": "dft", "known_error": "In our tests on 11 semiconductors with no atom heavier than tellurium, r²SCAN's split-off energies were typically 5% under the measured ones (in Carrier and Wei, arXiv:cond-mat/0403409), while its gaps are usually too narrow, and its spin splittings have had only one test against measurement (Sakano et al., arXiv:1205.3005)."}, "notes": ["The bands, and so the gap, were made self-consistent with spin–orbit coupling, with no atom moved.", "The crystal has an inversion, which with time reversal keeps every level twofold, so no band's spins are split.", "The remaining notes are on the crystal's structure and ground state.", "The gap in r²SCAN is typically 20 to 30% too narrow, by our tests."], "structure": {"cell": {"a": 9.433, "c": 18.661}, "sites": [["Na", "6c", 0, 0, 0.1684], ["Li", "18f", 0.0456, 0.2737, 0.0534], ["Ba", "6c", 0, 0, 0.3512], ["B", "18f", 0.0135, 0.6082, 0.4178], ["B", "18f", 0.0229, 0.4949, 0.1617], ["O", "18f", 0.0154, 0.5135, 0.3647], ["O", "18f", 0.0198, 0.7958, 0.5371], ["O", "18f", 0.0368, 0.7976, 0.1193], ["O", "18f", 0.0785, 0.4913, 0.8952]], "relaxed_in": "r²SCAN", "starting_structure": "a calculated one from the Materials Project"}, "values": {"r²SCAN_gap_without_the_coupling_eV": 5.97, "r²SCAN_gap_with_the_coupling_eV": 5.97, "valence_top_at": "Γ", "conduction_bottom_at": "Γ", "valence_spin_splitting_meV": 0, "valence_spin_splitting_coefficient_α_eV_Å": 0, "conduction_spin_splitting_meV": 0, "conduction_spin_splitting_coefficient_α_eV_Å": 0}, "ground_state": {"method": "r²SCAN", "program": "dft", "energy_above_hull_meV_per_atom": 0, "magnetic_order": "none"}, "notes_on_the_results": {"notes": ["Without the coupling, the valence edge at Γ has three levels within 110 meV. With it, the second pair of levels there lies 106 meV lower than the first, and the third 112 meV lower. The closest fit to one threefold level has a split-off energy of 8.4 meV. That doesn't count as a value, since unrelated levels can fit so small an energy by chance.", "Without the coupling, the conduction edge isn't a threefold level that lies clear of the other bands, so it gets no split-off energy."]}, "run_times": {"this_property": ["r²SCAN+SOC single point with band energies (46 atoms, 3×3×3 k-mesh, with a search for the band edges over many further k-points): 22 s on 16 vCPUs (AMD EPYC)."]}}